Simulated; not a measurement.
{"formula": "TeO2", "space_group": "Fdd2", "property": "second-order optical susceptibility", "method": {"name": "r²SCAN perturbation theory to third order, for the electrons at low frequency with the ions held", "program": "The DFT code, with our own scripts for the figures over directions", "known_error": "In our tests on 17 crystals with gaps over 1.5 eV in r²SCAN, a main entry was typically 15% from the one measured with infrared light and at worst 3 times it, in NaNO₂, and small entries were far rougher."}, "notes": ["The response has local fields but no excitons, and keeps r²SCAN's own gap, which is about 3.6 eV on its k-mesh, though a mesh can miss the band edges.", "d is half of χ⁽²⁾, in Voigt's notation with x, y and z along a, b and c. Symmetry, and Kleinman's at low frequency, gives the entries that aren't listed, and all change sign in the inverted crystal.", "A powder's d is Kurtz and Perry's root mean square over orientations, which ignores phase matching. The largest d is a size, without its sign.", "The values leave out spin–orbit coupling.", "The remaining notes are on the crystal's structure and ground state.", "The gap in r²SCAN is typically 20 to 30% too narrow, by our tests."], "values": {"powder_d_pm_per_V": 4.0, "largest_d_with_pump_and_harmonic_polarised_alike_pm_per_V": 6.25, "light_polarised_for_that_d": "at θ = 39° from z and φ = 90° from x", "d_pm_per_V": {"d33": 5.42, "d32": 4.01, "d31": 0.83}, "refractive_indices_for_light_polarised": {"along a": 2.147, "along b": 2.28, "along c": 1.839}, "miller_ratio_pm_per_V": 0.102}, "measured": ["Measured on TeO2 (phase not stated): refractive index 2.18 (single crystal, in the basal plane, long-wavelength limit).", "Measured on TeO2 (paratellurite, P41212): refractive index 2.4119 (single crystal, at 632.8 nm, along c).", "Measured on TeO2 (tetragonal, P41212): refractive index 2.4295 (at 589 nm, along c).", "Measured on TeO2 (paratellurite, P41212): refractive index 2.179 (single crystal, at 1550 nm, in the basal plane)."], "structure": {"cell": {"a": 8.207, "b": 10.389, "c": 4.496}, "sites": [["Te", "8a", 0, 0, 0], ["O", "16b", 0.1015, 0.1879, 0.9641]], "relaxed_in": "r²SCAN", "starting_structure": "a calculated one from the Alexandria database"}, "ground_state": {"method": "r²SCAN", "program": "dft", "energy_above_hull_meV_per_atom": 15, "magnetic_order": "none"}, "notes_on_the_results": {"notes": ["Miller's ratio is the powder's d over the cube of the mean linear susceptibility. The run bounds its own numerical error at 0.06 pm/V in an entry of d.", "The remaining notes are on the crystal's structure and ground state.", "The crystal lies 15 meV per atom above another structure of this formula, a measured one (COD 1520934) in space group P2_12_12_1.", "Another structure of this formula, a measured one (COD 1530871) in space group P4_32_12, lies 14 meV per atom below the crystal."]}, "run_times": {"this_property": ["r²SCAN DFPT Raman tensors and χ⁽²⁾ with their ground state (6 atoms, 4×4×4 k-mesh, further k-points of its own for the field's response): 21 s on 16 vCPUs (AMD EPYC)."]}}